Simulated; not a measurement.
{"formula": "Ca2CoReO6", "space_group": "P2_1/c", "property": "relaxed structure and formation energy", "method": {"name": "r²SCAN+U (U = 2.3 eV on Co)", "program": "dft", "known_error": "On oxides and halides with a U in our tests, it missed measured formation enthalpies by 0.03 eV per atom and volumes by 1% on average. Its competing phases and elements may have used one too. Put on one zero, their energies agreed within 0.13 meV per atom in nine of ten, but about one magnetic run in fifty ended in another state."}, "notes": ["A learned potential took the relaxation's first steps, and DFT finished it. No distortion of lower symmetry was looked for, except any that an order of spins or orbitals brings, so the crystal may be unstable against one.", "The values with spin–orbit coupling rest on a further run, with no atom moved and the spins started along c. All the others leave it out.", "The hull is built from a list of measured and predicted phases of these elements, in the same method. Most of those were relaxed by a learned potential and then loosely by DFT, which in a few left the potential's cell as it was.", "The energies of the metals with a U, and of O₂, F₂ and Cl₂, each have a shift that is fitted to measured formation enthalpies.", "A label such as O1 counts that element's sites, in the structure's order.", "The formation energy is relative to fcc Ca, Co's fitted energy, hcp Re and O₂'s fitted energy.", "Our list of phases has no other structure of this formula, so none was compared.", "The magnetic orders were compared without spin–orbit coupling, which is strong on Re, and can change which is lowest.", "r²SCAN+U can choose the wrong magnetic order, or give one to a crystal that really has none."], "caution": "Some of these results are doubtful; see the notes after them.", "structure": {"cell": {"a": 5.348, "b": 5.614, "c": 9.379, "beta": 124.89}, "sites": [["Ca", "4e", 0.2372, 0.0585, 0.7494], ["Co", "2a", 0, 0, 0], ["Re", "2d", 0.5, 0, 0.5], ["O", "4e", 0.1729, 0.1859, 0.4581], ["O", "4e", 0.2601, 0.7125, 0.4469], ["O", "4e", 0.3497, 0.0337, 0.2577]], "relaxed_in": "r²SCAN+U (U = 2.3 eV on Co)", "before_relaxation": {"source": "a calculated one from the Open Quantum Materials Database", "space_group": "P2_1/c", "cell": {"a": 5.356, "b": 5.587, "c": 9.315, "beta": 124.73}, "sites": [["Ca", "4e", 0.2314, 0.0596, 0.7474], ["Co", "2a", 0, 0, 0], ["Re", "2d", 0.5, 0, 0.5], ["O", "4e", 0.161, 0.1921, 0.4533], ["O", "4e", 0.2616, 0.7103, 0.4471], ["O", "4e", 0.3552, 0.0315, 0.2587]]}}, "values": {"formation_energy_eV_per_atom": -2.432, "energy_above_hull_meV_per_atom": 0, "band_gap_eV": 0.07, "gap_is_direct": false, "least_direct_gap_eV": 0.19, "density_g_per_cm3": 6.06, "volume_Å3_per_atom": 11.55, "magnetic_order": "ferrimagnetic", "kind_of_order_is_decided_in_this_method": true, "net_moment_μB_per_formula_unit": 2.0, "formation_energy_with_spin_orbit_eV_per_atom": -2.429, "band_gap_with_spin_orbit_eV": 0.1, "dimensions_of_bonding": 3, "is_polar": false, "nearest_neighbours_Å": {"Re–O": 1.88, "Co–O": 2.05, "Ca–O": 2.31}, "neighbours": {"Ca": "8 O at 2.31 to 2.71 Å [1 more O at 3.14 Å]", "Co": "6 O (2 at 2.05, 2 at 2.10 and 2 at 2.13 Å) [CoO₆ octahedron, angles 87 to 93°]", "Re": "6 O (2 at 1.88 and 4 at 1.94 Å) [ReO₆ octahedron]", "O1": "1 Re at 1.88 Å, 1 Co at 2.13 Å and 3 Ca (1 at 2.37, 1 at 2.60 and 1 at 2.65 Å)", "O2": "1 Re at 1.94 Å, 1 Co at 2.10 Å and 3 Ca (1 at 2.35, 1 at 2.55 and 1 at 2.71 Å)", "O3": "1 Re at 1.94 Å, 1 Co at 2.05 Å (Re–O–Co 149°) and 2 Ca at 2.31 and 2.36 Å"}, "shortest_distances_of_other_pairs_Å": {"Ca–Co": 3.13, "Ca–Re": 3.14, "Ca–Ca": 3.79, "Co–Re": 3.85}, "lowest_mixture_of_other_formulas": [{"formula": "Ca5Re2O12", "space_group": "R-3c", "share_of_atoms": 0.713, "formation_energy_eV_per_atom": -2.786, "structure_is_from": "the Materials Project"}, {"formula": "CaRe2O8", "space_group": "P-3m1", "share_of_atoms": 0.138, "formation_energy_eV_per_atom": -2.27, "structure_is_by_analogy": true}, {"formula": "CoO", "space_group": "P6_3mc", "share_of_atoms": 0.1, "formation_energy_eV_per_atom": -1.233, "structure_is_from": "the Materials Project"}, {"formula": "Co", "share_of_atoms": 0.05}], "energy_above_that_mixture_meV_per_atom": -12}, "notes_on_the_results": {"notes": ["Through its 8 O, Ca shares faces with 1 Co and 1 Re, edges with 4 Ca, 2 Co and 2 Re, and corners with 6 Ca, 1 Co and 1 Re. Through its 6 O, Co shares faces with 2 Ca, edges with 4 Ca, and corners with 2 Ca and 6 Re. Through its 6 O, Re shares faces with 2 Ca, edges with 4 Ca, and corners with 2 Ca and 6 Co.", "The CoO in the mixture lies 4 meV per atom below its usual form, which is in space group Fm-3m (COD 1533087).", "The relaxed crystal is itself among the listed phases, one from our own calculations.", "The lowest calculated mixture of competing phases rests on the fitted energy of Co, with which that metal's compounds are usually off by 0.1 eV for each of its atoms, and seldom by over 0.3. Alloys and other metal-rich compounds of Co are left out in r²SCAN+U, and one of them might lower the mixture.", "Occupations of the d shells' natural orbitals, out of 1 for each spin, with U = 2.3 eV on Co: Co, majority 1.00 × 2, 0.99 × 3 and minority 0.98 × 2, 0.16, 0.10, 0.06.", "The electrons with a U may settle in several states, and this is the lowest that a search found in this cell.", "The band gap is indirect, from a point near k = (0.33, 0.12, −0.67) to Γ. Both edges of the gap belong to the minority spin. The least direct gap within one spin lies at a point near k = (0.06, 0.06, −0.19). Here k is in the reciprocal axes of the conventional cell.", "Spin–orbit coupling changes the gap by at most a third, and on average narrows the direct gaps by under a third of the least one, so the bands are taken not to be inverted by it.", "The crystal has moments on Re, which has no U, and in our tests on such compounds so narrow a gap in r²SCAN+U was typically a seventh of HSE06's."]}, "run_times": {"relaxation_and_ground_state": ["r²SCAN+U single point (20 atoms, 36 k-points, spin-polarised): 54 s on one H100 GPU.", "r²SCAN+U search for the lowest filling of the orbitals, 2 runs (20 atoms, 12 k-points, spin-polarised, light settings): 21 s to 7.3 min each on 4 vCPUs (Intel Xeon).", "r²SCAN+U single point, 6 runs (20 atoms): from 15 s (24 k-points, spin-polarised, light settings) to 3.3 min (448 k-points, spin-polarised) on 4 vCPUs, summing to 5.9 min.", "r²SCAN+U single point, 26 runs (spin-polarised): from 14 s (20 atoms, 120 k-points, light settings) to 5.5 min (40 atoms, 224 k-points) on 16 vCPUs (AMD EPYC), summing to 23 min.", "r²SCAN+U relaxation, 4 runs (spin-polarised): from 74 s (40 atoms, 48 k-points, 6 steps) to 2.1 min (40 atoms, 45 k-points, 7 steps) on 16 vCPUs (AMD EPYC), summing to 6.1 min.", "r²SCAN+U single point with band energies, 2 runs (20 atoms, spin-polarised): 14 s (120 k-points, bands at 19 k-points) and 63 s (448 k-points, bands at 273 k-points) on 16 vCPUs (AMD EPYC).", "r²SCAN+U single point with band energies (20 atoms, 448 k-points, bands at 35 k-points, spin-polarised): 5 s on one H100 GPU.", "r²SCAN+U+SOC single point with band energies, 2 runs (20 atoms, 120 k-points): 2.4 min (bands at 19 k-points) and 9.1 min (with a search for the band edges over many further k-points) on 16 vCPUs (AMD EPYC).", "Together these used 12 vCPU-hours and 58 s of an H100."]}}